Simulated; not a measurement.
{"formula": "CeRhSn2", "space_group": "Cmcm", "property": "Bader charges", "method": {"name": "r²SCAN, with Bader's analysis of the density", "program": "our DFT code", "known_error": "In our tests on over 100 crystals, our DFT code's and VASP's mean charges of an element differed by 0.01 e in the median, and by about 0.3 e at most, in perchlorates, where our DFT code's match a calculation with all the electrons."}, "notes": ["Sites are numbered by element in the order of the structure's list, and are given only where an element's atoms differ by 0.05 e or more.", "A Bader charge is not an oxidation state: in a salt it's usually smaller, and in an alloy it also counts how the atoms share the space.", "Our own script averages the atoms' charges, and gives any maximum of the density on a bond between two like atoms of a non-metal or metalloid to those atoms.", "Electrons between the atoms, as in an electride, count as an atom's unless the density has a maximum there.", "The values leave out spin–orbit coupling.", "The remaining notes are on the crystal's structure and ground state.", "r²SCAN leaves the 4f electron of trivalent Ce at the Fermi level, which can make an insulator a metal. A partly filled 4f shell has several states in r²SCAN, and a calculation can end in one that is up to 0.1 eV per atom above the lowest.", "r²SCAN can give a metal moments that are too large, or that the real one lacks, and can choose the wrong order."], "caution": "The crystal's structure or ground state is in some doubt; see the notes after the results.", "structure": {"cell": {"a": 4.628, "b": 17.093, "c": 9.646}, "sites": [["Ce", "4a", 0, 0, 0], ["Ce", "4c", 0, 0.2052, 0.25], ["Rh", "8f", 0, 0.3532, 0.5046], ["Sn", "4c", 0, 0.4086, 0.25], ["Sn", "4c", 0, 0.5738, 0.25], ["Sn", "8f", 0, 0.198, 0.5889]], "relaxed_in": "r²SCAN", "starting_structure": "a calculated one from the Materials Project"}, "values": {"mean_charges_e": {"Ce": 1.48, "Rh": -1.14, "Sn": -0.17}, "charges_of_unlike_sites_e": {"Ce1": 1.56, "Ce2": 1.41, "Sn1": -0.09, "Sn2": -0.6, "Sn3": 0.0}, "mean_basin_volumes_Å3": {"Ce": 22.5, "Rh": 22.7, "Sn": 25.1}}, "ground_state": {"method": "r²SCAN", "program": "our DFT code", "energy_above_hull_meV_per_atom": 0, "magnetic_order": "antiferromagnetic", "kind_of_order_is_decided_in_this_method": false}, "notes_on_the_results": {"notes": ["The remaining notes are on the crystal's structure and ground state.", "Learned potentials relaxed some other structures of this formula and put them higher, and DFT didn't calculate them, so one may still be lower.", "The magnetic order is undecided, since the lowest states are too close to rank with confidence."]}, "run_times": {"this_property": ["Our DFT code, r²SCAN single point with Bader charges, with its SCF unconverged (32 atoms, 144 k-points, spin-polarised): 22 min on 16 vCPUs (AMD EPYC).", "Our DFT code, r²SCAN single point with Bader charges (32 atoms, 144 k-points, spin-polarised): 94 min on 32 vCPUs (AMD EPYC).", "Together these used 56 vCPU-hours."]}}